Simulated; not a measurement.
{"formula": "AgIn2PSe2", "space_group": "I-4m2", "property": "point defect", "of": {"defect": "P on Se's site"}, "method": {"name": "HSE06 supercell at one k-point, with the atoms held where r²SCAN+rVV10 left them after a search in PBEsol, and corrected for its size", "program": "VASP 6.6.1, with our DFT code for the band gap and the permittivities, and pydefect 0.10.1 for the correction", "known_error": "This sort of defect wasn't checked systematically, but donors' levels deeper than 0.1 eV were 0.3 eV from measured ones on average, and anion vacancies' 0.5 eV."}, "notes": ["Only the nearest neighbours are listed, so longer bonds may be left out.", "The remaining notes are on the crystal's structure and ground state.", "r²SCAN+rVV10 puts Cu's and Ag's filled d levels too high, so such a compound's gap is typically 0.6 to 1.1 eV too narrow, and can close."], "caution": "Some of these results are doubtful; see the notes after them.", "values": {"host_band_gap_eV": 0.86, "stable_charges": [0, -1], "transition_levels": [{"charges": "0/-1", "above_valence_band_eV": 0.63, "below_conduction_band_eV": 0.22}]}, "structure": {"cell": {"a": 4.18, "c": 18.456}, "sites": [["Ag", "2a", 0, 0, 0], ["In", "4e", 0, 0, 0.3289], ["P", "2c", 0, 0.5, 0.25], ["Se", "4f", 0, 0.5, 0.5865]], "relaxed_in": "r²SCAN+rVV10", "starting_structure": "a calculated one, made by putting other elements into a structure from the Materials Project or the Crystallography Open Database and relaxing it with the learned potential PET-OMat"}, "ground_state": {"method": "r²SCAN+rVV10", "program": "our DFT code", "energy_above_hull_meV_per_atom": 16, "magnetic_order": "none"}, "notes_on_the_results": {"notes": ["Charges from +1 to −1 were calculated, in a supercell of 54 atoms whose images lie 12.5 Å apart. There, at one mean-value k-point, away from Γ, VASP relaxed ten defect structures with PBEsol, and then, with r²SCAN+rVV10, the best at each charge that the defect held. A relaxation stops, often at its first step in the second functional, once it is predicted to gain under 4 meV more in the first or 8 meV in the second, and that gain is counted. One that runs out of steps may have up to 50 meV left. The size correction (after Kumagai and Oba) uses a static permittivity of 10.1 to 11.3 by axis, from our DFT code's perturbation theory with r²SCAN. That functional gives this crystal a direct gap of only 0.37 eV, so the permittivity is a rough one, from a coarse k-mesh that avoids the points of high symmetry.", "VASP then ran HSE06 on three of the defect's structures and on the perfect cell, with the atoms held. Those are the states that were stable in r²SCAN or might become so, and the hybrid hasn't tested any other charge. The valence-band top is the perfect cell's highest level, moved by r²SCAN's step from its k-point to the true top, and the gap of 0.9 eV is HSE06's by our DFT code.", "As the Fermi level rises through the gap, the defect's charge goes from 0 to −1. (0/−1) lies 0.63 eV above the valence-band top and 0.22 eV below the conduction-band bottom. No positive state was found to be stable in the gap (though the crossing (+1/0) lies only 0.11 eV inside the valence band).", "Counting from the valence-band top, the study from r²SCAN+rVV10's energies, in the same gap, has (0/−1) at 0.67 eV.", "At a charge of −1, it has 2 Ag at 2.38 to 2.44 Å and 2 In at 2.48 Å, where Se had 2 In at 2.61 Å and 2 Ag at 2.63 Å. At a charge of 0, with one unpaired electron and 49% of the atoms' spin on one P and one Ag, it has 2 Ag at 2.39 to 2.47 Å and 2 In at 2.52 Å, where Se had 2 In at 2.61 Å and 2 Ag at 2.63 Å."]}, "run_times": {"this_property": ["Our DFT code, r²SCAN single point, 2 runs (6 atoms): 8 s (64 k-points) and 12 s (243 k-points) on 4 vCPUs (AMD EPYC).", "Our DFT code, r²SCAN single point with band energies, 4 runs (6 atoms): from 8 s (147 k-points, bands at 4 k-points) to 20 s (144 k-points, bands at 92 k-points) on 4 vCPUs (AMD EPYC), summing to 49 s.", "Our DFT code, HSE06 single point, 2 runs (6 atoms, 147 k-points): 35 to 42 s each on 16 vCPUs (AMD EPYC).", "Our DFT code, r²SCAN DFPT permittivity and Born charges with their ground state (6 atoms, 64 k-points): 3.1 min on 4 vCPUs (AMD EPYC).", "Our DFT code, r²SCAN DFPT Γ-point phonons with their ground state (6 atoms, 64 k-points): 12 min on 4 vCPUs (AMD EPYC).", "pydefect, finite-size charge corrections, 17 runs: 2 to 3 s each on 4 vCPUs (AMD EPYC), summing to 40 s.", "Its runs, timed or not, include those on the perfect crystal, and the semilocal search for the defect's structures."]}}